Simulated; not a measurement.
{"material": "La₀.₅Bi₀.₅Al₀.₇₅In₀.₂₅O₃/K₀.₅Ag₀.₅SbO₃ on K₀.₅Ag₀.₅SbO₃(001)", "family": "junctions of perovskite oxides", "design": {"substrate": "K0.5Ag0.5SbO3", "face": "001", "first": "La0.5Bi0.5Al0.75In0.25O3", "second": "K0.5Ag0.5SbO3"}, "junction": "La₀.₅Bi₀.₅Al₀.₇₅In₀.₂₅O₃/K₀.₅Ag₀.₅SbO₃ on K₀.₅Ag₀.₅SbO₃(001)", "structure": "perovskite", "substrate": "K₀.₅Ag₀.₅SbO₃", "face": "(001)", "method": {"program": "dft", "version": "0.2.0 for most permittivities and relaxations of superlattices", "settings": "PAW at 520 eV. Each layer is relaxed in r²SCAN as a strained bulk crystal. Its band edges are those of a dielectric-dependent hybrid, which is PBE0 with its share of exact exchange set once to the inverse of the layer's electronic permittivity in r²SCAN. r²SCAN adds the shifts from a finer k-mesh and from spin–orbit coupling. The potentials at the atoms of an r²SCAN superlattice line up the two layers, whose middles are held while the interfaces relax, and the barriers are the mean of its two interfaces'."}, "check_against_measurements": {"summary": "The barrier for holes was compared with five measured junctions (Schafranek et al., 2011; Treske et al., 2015; Baniecki et al., 2017; Kim et al., 2019; Hoffmann et al., 2026), which are too few for a verdict. Two of the five are photoemission values that their authors think 0.3 and 0.4 eV too small, and two more junctions were left out since laboratories disagree. Its mean error was 0.58 eV in a value, more than the measured values' mean size of 0.34 eV, and 0.43 eV in a change between two junctions, which beats predicting no change (0.73 eV) only through one of the five. Two barriers calculated as 1.1 eV were measured as 0.16 and 0.30 eV, and one calculated as −0.54 eV as 0.15 eV. HSE06, which hadn't been chosen beforehand, did better on the same five, with 0.37 eV in a value and 0.16 eV in a change. The barrier for electrons did worse than predicting no change, with a mean error of 1.2 eV on six junctions, whose values were derived from valence offsets and gaps, or from tunnelling fits that their authors call underestimates (Kim et al., 2017 and 2019; Cho et al., 2021). Alloys and the gaps are unchecked.", "properties": {"barrier for holes": {"bar": "missed, with too few cases, an error in a change of 0.43 eV, against a bar of 0.35 and 0.73 for predicting no change, and an error in a value of 0.58 eV, against a bar of 0.17", "least_change_taken_as_resolved": "0.75 eV"}}, "failed": {"barrier for electrons": "an error in a change of 0.83 eV, against a bar of 0.13 and 0.27 for predicting no change"}}, "warnings": "An alloy is one small ordered cell, the interfaces are undoped, and the atoms don't vibrate. Whether a layer could be grown, or would relax its strain, separate or take another structure, is untested. Each bulk layer keeps a centre of inversion, so a ferroelectric is calculated unpolarised. The superlattice's free planes can polarise. In five junctions with a titanate, barring their moves in the plane changed the r²SCAN line-up by up to 0.05 eV. Relaxed in the DFT code's r²SCAN, eleven alloys' lattice constants lay from 0.1% below to 0.8% above the interpolated ones, so an alloy's strains can be out by that much. Two B cations in equal amounts are in rock-salt order, whose gap may be far from a random alloy's. The layers share an AO plane at one interface and a BO₂ plane at the other, and the barriers are the mean of the two. Those planes leave no charge even where the cations' valences differ, so any electron gas is left out.", "definitions": "The barrier for electrons is the second layer's conduction edge less the first's, and that for holes is the first's valence edge less the second's. Of the four methods, the last is the result, and the only one that the check against measurements speaks of. The substrate only sets the lattice in the plane. Strain is positive under tension, against a lattice that in an alloy is interpolated linearly between calculated ones.", "barriers_from_the_first_layer_into_the_second_eV": {"r²SCAN": {"electrons": -3.463, "holes": 0.018}, "HSE06": {"electrons": -3.761, "holes": 0.35}, "dielectric-dependent hybrid": {"electrons": -3.749, "holes": 0.15}, "that hybrid with spin–orbit coupling": {"electrons": -3.109, "holes": 0.075}}, "calculated_alignment": "between straddling and staggered, as one barrier is under 0.1 eV", "layers": [{"material": "La₀.₅Bi₀.₅Al₀.₇₅In₀.₂₅O₃", "is_an_ordered_model_of_an_alloy": true, "strains_along_the_cell_vectors_in_the_plane_percent": [1.7, 1.7], "principal_strains_in_the_plane_percent": [1.7, 1.7], "strain_along_the_growth_percent": -0.48, "mean_bonds_A": {"In–O": 2.139, "Al–O": 1.946}, "mean_B_O_B_angles_degrees": {"in the plane": 158.4, "across the plane": 156.0}, "electronic_permittivity_r2scan": 5.02, "share_of_exact_exchange": 0.199, "orbitals_of_the_edges_r2scan": {"valence": {"O 2p": 0.847, "Al 3p": 0.006, "Bi 6s": 0.117, "Bi 6p": 0.014}, "conduction": {"O 2s": 0.091, "O 2p": 0.175, "In 5p": 0.046, "Al 3s": 0.007, "La 5d": 0.145, "La 4f": 0.027, "Bi 6p": 0.5}}, "gap_eV": {"r²SCAN": 3.713, "HSE06": 4.439, "dielectric-dependent hybrid": 4.771, "that hybrid with spin–orbit coupling": 4.16}, "structure_before_relaxing_A": {"symbols": ["O", "O", "O", "O", "O", "O", "O", "O", "O", "O", "O", "O", "In", "Al", "Al", "Al", "La", "Bi", "La", "Bi"], "cell": [[5.564, 0.0, 0.0], [0.0, 5.564, 0.0], [0.0, 0.0, 7.659146]], "positions": [[1.2519, 1.5301, -0.191483], [4.0339, 1.2519, 0.191483], [1.5301, 4.3121, -0.191483], [4.3121, 4.0339, 0.191483], [0.278194, 0.0, 1.914787], [2.503806, 2.782, 1.914787], [1.5301, 1.2519, 4.021056], [4.3121, 1.5301, 3.63809], [1.2519, 4.0339, 4.021056], [4.0339, 4.3121, 3.63809], [-0.278194, 0.0, 5.74436], [3.060194, 2.782, 5.74436], [0.0, 0.0, 0.0], [2.782, 2.782, 0.0], [0.0, 0.0, 3.829573], [2.782, 2.782, 3.829573], [2.782, 0.0, 1.914787], [0.0, 2.782, 1.914787], [2.782, 0.0, 5.74436], [0.0, 2.782, 5.74436]]}, "structure_after_relaxing_A": {"symbols": ["O", "O", "O", "O", "O", "O", "O", "O", "O", "O", "O", "O", "In", "Al", "Al", "Al", "La", "Bi", "La", "Bi"], "cell": [[5.564, 0.0, 0.0], [0.0, 5.564, 0.0], [-0.01106, -0.235098, 7.699871]], "positions": [[1.204264, 1.512374, 7.376092], [3.767222, 1.155337, 0.205404], [1.785718, 4.173565, 7.494467], [4.348676, 3.816529, 0.323778], [0.34542, -0.31165, 2.066822], [2.395393, 2.788428, 1.954961], [1.40927, 1.245071, 4.069806], [4.174908, 1.302766, 3.562106], [1.378031, 4.026137, 4.137764], [4.14367, 4.083831, 3.630064], [5.20752, 0.076552, 5.633049], [3.157547, 2.540475, 5.744909], [0.0, -0.0, 0.0], [2.782, 2.782, 0.0], [-0.00553, -0.117549, 3.849935], [2.77647, 2.664451, 3.849935], [2.801476, -0.118958, 1.970075], [0.010523, 2.929942, 2.042033], [2.751464, -0.11614, 5.729796], [-0.021584, 2.39896, 5.657837]]}}, {"material": "K₀.₅Ag₀.₅SbO₃", "is_an_ordered_model_of_an_alloy": true, "strains_along_the_cell_vectors_in_the_plane_percent": [0.0, 0.0], "principal_strains_in_the_plane_percent": [-0.0, -0.0], "strain_along_the_growth_percent": 0.25, "mean_bonds_A": {"Sb–O": 1.996}, "mean_B_O_B_angles_degrees": {"in the plane": 162.1, "across the plane": 160.6}, "electronic_permittivity_r2scan": 5.58, "share_of_exact_exchange": 0.179, "orbitals_of_the_edges_r2scan": {"valence": {"O 2p": 0.376, "Ag 4d": 0.616}, "conduction": {"O 2s": 0.127, "O 2p": 0.5, "Sb 5s": 0.22, "K 4s": 0.025, "Ag 5s": 0.034, "Ag 4d": 0.091}}, "gap_eV": {"r²SCAN": 0.267, "HSE06": 1.027, "dielectric-dependent hybrid": 1.172, "that hybrid with spin–orbit coupling": 1.126}, "structure_before_relaxing_A": {"symbols": ["O", "O", "O", "O", "O", "O", "O", "O", "O", "O", "O", "O", "Sb", "Sb", "Sb", "Sb", "K", "Ag", "K", "Ag"], "cell": [[5.564, 0.0, 0.0], [0.0, 5.564, 0.0], [0.0, 0.0, 7.868]], "positions": [[1.2519, 1.5301, -0.196717], [4.0339, 1.2519, 0.196717], [1.5301, 4.3121, -0.196717], [4.3121, 4.0339, 0.196717], [0.278176, 0.0, 1.967], [2.503824, 2.782, 1.967], [1.2519, 1.5301, 4.130717], [4.0339, 1.2519, 3.737283], [1.5301, 4.3121, 4.130717], [4.3121, 4.0339, 3.737283], [-0.278176, 0.0, 5.901], [3.060176, 2.782, 5.901], [0.0, 0.0, 0.0], [2.782, 2.782, 0.0], [0.0, 0.0, 3.934], [2.782, 2.782, 3.934], [2.782, 0.0, 1.967], [0.0, 2.782, 1.967], [2.782, 0.0, 5.901], [0.0, 2.782, 5.901]]}, "structure_after_relaxing_A": {"symbols": ["O", "O", "O", "O", "O", "O", "O", "O", "O", "O", "O", "O", "Sb", "Sb", "Sb", "Sb", "K", "Ag", "K", "Ag"], "cell": [[5.564, 0.0, 0.0], [0.0, 5.564, 0.0], [0.0, 0.0, 7.887841]], "positions": [[1.233037, 1.548893, 7.561528], [4.014422, 1.232398, -7.8e-05], [1.549578, 4.331602, 7.887919], [4.330963, 4.015107, 0.326314], [0.161782, 0.296736, 1.97196], [2.485381, 2.620126, 1.97196], [1.233037, 1.548893, 4.270234], [4.014422, 1.232398, 3.943999], [1.549578, 4.331602, 3.943843], [4.330963, 4.015107, 3.617607], [5.402218, -0.296736, 5.915881], [3.078619, 2.943874, 5.915881], [0.0, 0.0, -0.0], [2.782, 2.782, -0.0], [0.0, 0.0, 3.943921], [2.782, 2.782, 3.943921], [2.813848, -0.031804, 1.97196], [0.02595, 2.756037, 1.97196], [2.750152, 0.031804, 5.915881], [-0.02595, 2.807963, 5.915881]]}}], "superlattice": {"thicknesses_A": {"K₀.₅Ag₀.₅SbO₃": 21.7, "La₀.₅Bi₀.₅Al₀.₇₅In₀.₂₅O₃": 25.0}, "atoms_held": [1, 3, 6, 8, 11, 14, 17, 20, 23, 26, 29, 31, 34, 36, 39, 42, 45, 48, 51, 53, 56, 59, 63, 66, 70, 73, 76, 79, 82, 85, 89, 92, 95, 98, 102, 105, 108, 111, 115, 118], "structure_before_relaxing_A": {"symbols": ["O", "O", "O", "O", "O", "O", "O", "O", "O", "O", "O", "O", "O", "O", "O", "O", "O", "O", "O", "O", "O", "O", "O", "O", "O", "O", "O", "O", "O", "O", "O", "O", "O", "Sb", "Sb", "Sb", "Sb", "Sb", "Sb", "Sb", "Sb", "Sb", "Sb", "Sb", "K", "K", "K", "Ag", "Ag", "Ag", "K", "K", "Ag", "Ag", "Ag", "O", "O", "O", "O", "O", "O", "O", "O", "O", "O", "O", "O", "O", "O", "O", "O", "O", "O", "O", "O", "O", "O", "O", "O", "O", "O", "O", "O", "O", "O", "O", "O", "O", "O", "O", "O", "O", "O", "O", "In", "In", "In", "Al", "Al", "Al", "Al", "Al", "Al", "Al", "Al", "Al", "Al", "La", "La", "La", "Bi", "Bi", "Bi", "La", "La", "La", "La", "Bi", "Bi", "Bi"], "cell": [[5.564, 0.0, 0.0], [0.0, 5.564, 0.0], [-0.035945, -0.764068, 46.716144]], "positions": [[1.197092, 0.784824, 46.38983], [1.233037, 1.548893, 7.561528], [1.233037, 1.548893, 15.449369], [4.014422, 1.232398, 7.887763], [4.014422, 1.232398, 15.775604], [1.549578, 4.331602, 7.8e-05], [1.549578, 4.331602, 7.887919], [1.549578, 4.331602, 15.77576], [4.330963, 4.015107, 8.214155], [4.330963, 4.015107, 16.101996], [0.161782, 0.296736, 1.97196], [0.161782, 0.296736, 9.859801], [0.161782, 0.296736, 17.747642], [2.485381, 2.620126, 1.97196], [2.485381, 2.620126, 9.859801], [2.485381, 2.620126, 17.747642], [1.233037, 1.548893, 4.270234], [1.233037, 1.548893, 12.158075], [1.233037, 1.548893, 20.045916], [4.014422, 1.232398, 3.943999], [4.014422, 1.232398, 11.83184], [4.014422, 1.232398, 19.719681], [1.549578, 4.331602, 3.943843], [1.549578, 4.331602, 11.831684], [1.549578, 4.331602, 19.719525], [4.330963, 4.015107, 3.617607], [4.330963, 4.015107, 11.505448], [4.330963, 4.015107, 19.393289], [5.402218, 5.267264, 5.915881], [5.402218, 5.267264, 13.803722], [3.078619, 2.943874, 5.915881], [3.078619, 2.943874, 13.803722], [3.078619, 2.943874, 21.691563], [0.0, 0.0, -0.0], [0.0, 0.0, 7.887841], [0.0, 0.0, 15.775682], [2.782, 2.782, 7.887841], [2.782, 2.782, 15.775682], [0.0, 0.0, 3.943921], [0.0, 0.0, 11.831762], [0.0, 0.0, 19.719603], [2.782, 2.782, 3.943921], [2.782, 2.782, 11.831762], [2.782, 2.782, 19.719603], [2.813848, -0.031804, 1.97196], [2.813848, -0.031804, 9.859801], [2.813848, -0.031804, 17.747642], [0.02595, 2.756037, 1.97196], [0.02595, 2.756037, 9.859801], [0.02595, 2.756037, 17.747642], [2.750152, 0.031804, 5.915881], [2.750152, 0.031804, 13.803722], [5.53805, 2.807963, 5.915881], [5.53805, 2.807963, 13.803722], [5.53805, 2.807963, 21.691563], [1.212559, 1.688697, 23.292752], [1.201499, 1.453599, 30.992623], [1.190439, 1.218501, 38.692494], [3.764457, 1.096562, 23.821935], [3.753397, 0.861464, 31.521806], [3.742337, 0.626366, 39.221677], [3.767222, 1.155337, 0.205404], [1.794013, 4.349888, 23.411127], [1.782953, 4.11479, 31.110998], [1.771893, 3.879692, 38.810869], [4.345911, 3.757754, 23.940309], [4.334851, 3.522656, 31.64018], [4.323791, 3.287558, 39.340051], [4.348676, 3.816529, 0.323778], [0.342655, -0.370425, 25.683353], [0.331595, 4.958477, 33.383224], [0.320535, 4.723379, 41.083095], [2.392628, 2.729653, 25.571492], [2.381568, 2.494555, 33.271363], [2.370508, 2.259457, 40.971234], [1.406505, 1.186296, 27.686337], [1.395445, 0.951198, 35.386208], [1.384385, 0.7161, 43.086079], [4.172143, 1.243991, 27.178637], [4.161083, 1.008893, 34.878508], [4.150023, 0.773795, 42.578379], [1.375266, 3.967362, 27.754295], [1.364206, 3.732264, 35.454166], [1.353146, 3.497166, 43.154037], [4.140905, 4.025056, 27.246595], [4.129845, 3.789958, 34.946466], [4.118785, 3.55486, 42.646337], [5.215815, 0.252875, 21.549709], [5.204755, 0.017777, 29.24958], [5.193695, -0.217321, 36.949451], [5.182635, -0.452419, 44.649322], [3.154782, 2.4817, 29.36144], [3.143722, 2.246602, 37.061311], [3.132662, 2.011504, 44.761182], [-0.002765, -0.058775, 23.616531], [-0.013825, -0.293873, 31.316402], [-0.024885, -0.528971, 39.016273], [2.779235, 2.723225, 23.616531], [2.768175, 2.488127, 31.316402], [2.757115, 2.253029, 39.016273], [2.782, 2.782, 0.0], [-0.008295, -0.176324, 27.466466], [-0.019355, -0.411422, 35.166337], [-0.030415, -0.64652, 42.866208], [2.773705, 2.605676, 27.466466], [2.762645, 2.370578, 35.166337], [2.751585, 2.13548, 42.866208], [2.798711, -0.177733, 25.586606], [2.787651, -0.412831, 33.286477], [2.776591, -0.647929, 40.986348], [0.007758, 2.871167, 25.658564], [-0.003302, 2.636069, 33.358435], [-0.014362, 2.400971, 41.058306], [2.759759, 0.060183, 21.646456], [2.748699, -0.174915, 29.346327], [2.737639, -0.410013, 37.046198], [2.726579, -0.645111, 44.746069], [5.539651, 2.340185, 29.274368], [5.528591, 2.105087, 36.974239], [5.517531, 1.869989, 44.67411]]}, "structure_after_relaxing_A": {"symbols": ["O", "O", "O", "O", "O", "O", "O", "O", "O", "O", "O", "O", "O", "O", "O", "O", "O", "O", "O", "O", "O", "O", "O", "O", "O", "O", "O", "O", "O", "O", "O", "O", "O", "Sb", "Sb", "Sb", "Sb", "Sb", "Sb", "Sb", "Sb", "Sb", "Sb", "Sb", "K", "K", "K", "Ag", "Ag", "Ag", "K", "K", "Ag", "Ag", "Ag", "O", "O", "O", "O", "O", "O", "O", "O", "O", "O", "O", "O", "O", "O", "O", "O", "O", "O", "O", "O", "O", "O", "O", "O", "O", "O", "O", "O", "O", "O", "O", "O", "O", "O", "O", "O", "O", "O", "O", "In", "In", "In", "Al", "Al", "Al", "Al", "Al", "Al", "Al", "Al", "Al", "Al", "La", "La", "La", "Bi", "Bi", "Bi", "La", "La", "La", "La", "Bi", "Bi", "Bi"], "cell": [[5.564, 0.0, 0.0], [0.0, 5.564, 0.0], [-0.035945, -0.764068, 46.716144]], "positions": [[1.343236, 0.720237, 46.363253], [1.233037, 1.548893, 7.561528], [1.243902, 1.533056, 15.435897], [4.014422, 1.232398, 7.887763], [4.027491, 1.242032, 15.782965], [1.504996, 4.307229, -0.203551], [1.549578, 4.331602, 7.887919], [1.534364, 4.311225, 15.754539], [4.330963, 4.015107, 8.214155], [4.315295, 4.025362, 16.079861], [0.169244, 0.329103, 1.982671], [0.161782, 0.296736, 9.859801], [0.201159, 0.293233, 17.712197], [2.538575, 2.709592, 1.912801], [2.485381, 2.620126, 9.859801], [2.448696, 2.618804, 17.737391], [1.212235, 1.595578, 4.247494], [1.233037, 1.548893, 12.158075], [1.287771, 1.47082, 20.08737], [3.997641, 1.239153, 3.906348], [4.014422, 1.232398, 11.83184], [3.954188, 1.122136, 19.686088], [1.566279, 4.38869, 3.910612], [1.549578, 4.331602, 11.831684], [1.645703, 4.382087, 19.809399], [4.356522, 4.039927, 3.588651], [4.330963, 4.015107, 11.505448], [4.392243, 3.948069, 19.233629], [5.401357, 5.28205, 5.917851], [5.402218, 5.267264, 13.803722], [3.074618, 2.950475, 5.891506], [3.078619, 2.943874, 13.803722], [3.14798, 2.903933, 21.603261], [0.031101, 0.082006, 0.061676], [-0.0, 0.0, 7.887841], [-0.000481, -0.00797, 15.751047], [2.782, 2.782, 7.887841], [2.781227, 2.777765, 15.762417], [0.000856, 0.032164, 3.959326], [0.0, 0.0, 11.831762], [-0.000349, -0.043917, 19.645138], [2.776979, 2.810431, 3.874793], [2.782, 2.782, 11.831762], [2.830514, 2.770507, 19.693095], [2.835311, -0.002716, 1.888432], [2.813848, -0.031804, 9.859801], [2.805698, -0.049203, 17.700377], [0.053582, 2.836801, 1.93762], [0.02595, 2.756037, 9.859801], [0.048464, 2.72378, 17.68069], [2.746444, 0.050906, 5.900067], [2.750152, 0.031804, 13.803722], [5.522089, 2.81467, 5.908367], [5.53805, 2.807963, 13.803722], [5.533291, 2.777535, 21.88408], [1.343735, 1.591306, 23.327167], [1.201499, 1.453599, 30.992623], [1.206326, 1.195084, 38.671777], [3.82445, 1.161466, 23.81346], [3.753397, 0.861464, 31.521806], [3.739714, 0.59803, 39.227205], [4.098022, 1.362492, -0.14875], [1.772626, 4.330892, 23.555505], [1.782953, 4.11479, 31.110998], [1.778595, 3.867729, 38.871252], [4.240965, 3.86451, 24.083624], [4.334851, 3.522656, 31.64018], [4.323994, 3.27365, 39.373408], [4.336442, 4.077274, 0.072029], [0.337217, -0.331417, 25.722061], [0.331595, 4.958477, 33.383224], [0.262238, 4.717901, 41.121454], [2.412913, 2.658077, 25.648769], [2.381568, 2.494555, 33.271363], [2.392033, 2.158101, 40.997239], [1.423587, 1.180104, 27.743162], [1.395445, 0.951198, 35.386208], [1.491838, 0.550954, 43.080765], [4.209539, 1.288157, 27.225122], [4.161083, 1.008893, 34.878508], [4.183225, 0.698782, 42.834146], [1.369084, 3.973065, 27.77755], [1.364206, 3.732264, 35.454166], [1.257895, 3.359585, 43.086977], [4.133964, 4.052355, 27.265802], [4.129845, 3.789958, 34.946466], [4.06976, 3.48589, 42.703911], [5.250023, -0.303619, 21.537984], [5.195543, 0.01806, 29.268692], [5.193695, -0.217321, 36.949451], [5.302826, -0.909084, 44.767517], [3.152934, 2.503156, 29.382704], [3.143722, 2.246602, 37.061311], [3.014106, 2.207269, 44.804078], [0.006176, -0.013797, 23.635802], [-0.013825, -0.293873, 31.316402], [-0.023014, -0.537671, 39.025739], [2.736261, 2.739565, 23.780123], [2.768175, 2.488127, 31.316402], [2.764829, 2.229754, 39.030918], [2.743479, 2.808542, 0.058194], [0.001193, -0.145802, 27.495189], [-0.019355, -0.411422, 35.166337], [0.011974, -0.591017, 42.929927], [2.753926, 2.618534, 27.506757], [2.762645, 2.370578, 35.166337], [2.675783, 2.06887, 42.894315], [2.780359, -0.11337, 25.629764], [2.787651, -0.412831, 33.286477], [2.784031, -0.659817, 40.999162], [-0.072449, 2.931149, 25.695524], [-0.003302, 2.636069, 33.358435], [-0.007089, 2.436508, 41.142644], [2.738874, 0.092253, 21.841762], [2.751255, -0.175312, 29.367825], [2.737639, -0.410013, 37.046198], [2.736235, -0.705876, 44.734421], [5.531989, 2.351756, 29.284952], [5.528591, 2.105087, 36.974239], [5.274522, 2.256536, 44.838338]]}}, "run_times": ["r²SCAN relaxation of a strained layer in the DFT code, 4 runs (20 atoms): 48 to 97 s each on 16 vCPUs (AMD EPYC, Intel Xeon).", "r²SCAN bands and permittivity of a strained layer in the DFT code, 2 runs (20 atoms): 72 to 145 s each on 16 vCPUs (AMD EPYC, Intel Xeon).", "r²SCAN, HSE06, dielectric-dependent hybrid and spin–orbit levels of a strained layer in the DFT code, 2 runs (20 atoms): 135 to 184 s each on 16 vCPUs (AMD EPYC).", "r²SCAN relaxation of the superlattice (120 atoms): 365 s on 16 vCPUs (AMD EPYC)."]}